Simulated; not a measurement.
{"formula": "BiSc6S4", "space_group": "Cmcm", "property": "band gap", "method": {"name": "HSE06, without phonons or spin–orbit coupling", "program": "dft", "known_error": "In our tests HSE06 closed several narrow gaps, of up to 0.3 eV, and an optical one of 0.75 eV. A zero can also be false where the real crystal has a lower symmetry."}, "notes": ["The calculation keeps the crystal's symmetry, so it could miss a gap that needs orbitals or charges to order, or atoms to pair."], "structure": {"cell": {"a": 3.808, "b": 12.109, "c": 18.783}, "sites": [["Bi", "4c", 0, 0.1655, 0.25], ["Sc", "4a", 0, 0, 0], ["Sc", "4c", 0, 0.8523, 0.25], ["Sc", "8f", 0, 0.274, 0.0825], ["Sc", "8f", 0, 0.4644, 0.6578], ["S", "8f", 0, 0.0942, 0.6218], ["S", "8f", 0, 0.3625, 0.5414]], "relaxed_in": "r²SCAN", "starting_structure": "a calculated one from the Alexandria database"}, "values": {"band_gap_eV": 0.0, "band_gap_with_spin_orbit_eV": null}, "ground_state": {"method": "r²SCAN", "program": "dft", "energy_above_hull_meV_per_atom": 17, "band_gap_eV": 0.0, "band_gap_with_spin_orbit_eV": 0.0, "magnetic_order": "none"}, "notes_on_the_results": {"notes": ["HSE06 with spin–orbit coupling wasn't run, since so plain a metal would have no gap with it either."]}, "run_times": {"this_property": ["HSE06 single point with band energies (22 atoms, 54 k-points, bands at 13 k-points): 7.7 min on 32 vCPUs (AMD EPYC)."]}}